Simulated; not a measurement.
{"formula": "Ti12In3Al", "space_group": "P4/mmm", "property": "a calculation that gave no result", "of": {"calculation": "magnetocrystalline anisotropy", "settings": {"functional": "r2SCAN", "self-consistent": false}}, "method": {"name": "magnetocrystalline anisotropy, for the crystal as relaxed in r²SCAN", "program": "dft"}, "notes": ["The remaining notes are on the crystal's structure and ground state.", "r²SCAN can give a metal moments that are too large, or that the real one lacks, and can choose the wrong order."], "structure": {"cell": {"a": 4.202, "c": 16.554}, "sites": [["Ti", "1a", 0, 0, 0], ["Ti", "1b", 0, 0, 0.5], ["Ti", "2g", 0, 0, 0.2566], ["Ti", "4i", 0, 0.5, 0.1279], ["Ti", "4i", 0, 0.5, 0.3828], ["In", "1c", 0.5, 0.5, 0], ["In", "2h", 0.5, 0.5, 0.2548], ["Al", "1d", 0.5, 0.5, 0.5]], "relaxed_in": "r²SCAN", "starting_structure": "a calculated one from the Alexandria database"}, "ground_state": {"method": "r²SCAN", "program": "dft", "energy_above_hull_meV_per_atom": 19, "magnetic_order": "ferromagnetic"}, "notes_on_the_results": {"notes": ["The anisotropy is not settled, since in r²SCAN the spins don't keep the calculated order."]}, "run_times": {"this_calculation": ["r²SCAN single point with force-theorem magnetic anisotropy (16 atoms, 243 k-points, spin-polarised): 6.0 min on 16 vCPUs (Intel Xeon)."]}}